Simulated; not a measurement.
{"formula": "Ca2Pd3Si2", "space_group": "C2/m", "property": "Bader charges", "method": {"name": "r²SCAN, with Bader's analysis of the density", "program": "our DFT code", "known_error": "In our tests on over 100 crystals, our DFT code's and VASP's mean charges of an element differed by 0.01 e in the median, and by about 0.3 e at most, in perchlorates, where our DFT code's match a calculation with all the electrons."}, "notes": ["Sites are numbered by element in the order of the structure's list, and are given only where an element's atoms differ by 0.05 e or more.", "A Bader charge is not an oxidation state: in a salt it's usually smaller, and in an alloy it also counts how the atoms share the space.", "Our own script averages the atoms' charges, and gives any maximum of the density on a bond between two like atoms of a non-metal or metalloid to those atoms.", "Electrons between the atoms, as in an electride, count as an atom's unless the density has a maximum there."], "values": {"mean_charges_e": {"Ca": 1.39, "Pd": -0.87, "Si": -0.08}, "charges_of_unlike_sites_e": {"Pd1": -0.78, "Pd2": -0.92}, "mean_basin_volumes_Å3": {"Ca": 14.0, "Pd": 22.5, "Si": 18.9}}, "structure": {"cell": {"a": 10.783, "b": 3.857, "c": 7.06, "beta": 114.74}, "sites": [["Ca", "4i", 0.3704, 0, 0.2322], ["Pd", "2a", 0, 0, 0], ["Pd", "4i", 0.145, 0, 0.428], ["Si", "4i", 0.3529, 0, 0.7735]], "relaxed_in": "r²SCAN", "starting_structure": "a calculated one from the Alexandria database"}, "ground_state": {"method": "r²SCAN", "program": "our DFT code", "energy_above_hull_meV_per_atom": 66, "magnetic_order": "none"}, "run_times": {"this_property": ["Our DFT code, r²SCAN single point with Bader charges (7 atoms, 756 k-points): 13 s on 16 vCPUs (AMD EPYC)."]}}